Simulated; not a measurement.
{"formula": "BaB4O7", "space_group": "Pmn2_1", "property": "second-order optical susceptibility", "method": {"name": "r²SCAN perturbation theory to third order, for the electrons at low frequency with the ions held", "program": "The DFT code, with our own scripts for the figures over directions", "known_error": "In our tests on 17 crystals with gaps over 1.5 eV in r²SCAN, a main entry was typically 15% from the one measured with infrared light and at worst 3 times it, in NaNO₂, and small entries were far rougher."}, "notes": ["The response has local fields but no excitons, and keeps r²SCAN's own gap, which is about 7.6 eV on its k-mesh, though a mesh can miss the band edges.", "d is half of χ⁽²⁾, in Voigt's notation with x, y and z along a, b and c. Symmetry, and Kleinman's at low frequency, gives the entries that aren't listed, and all change sign in the inverted crystal.", "A powder's d is Kurtz and Perry's root mean square over orientations, which ignores phase matching. The largest d is a size, without its sign.", "Miller's ratio is the powder's d over the cube of the mean linear susceptibility.", "The remaining notes are on the crystal's structure and ground state.", "The gap in r²SCAN is typically 20 to 30% too narrow, by our tests."], "structure": {"cell": {"a": 10.951, "b": 4.52, "c": 4.301}, "sites": [["Ba", "2a", 0, 0.2199, 0], ["B", "4b", 0.1232, 0.6752, 0.4689], ["B", "4b", 0.2481, 0.8219, -0.0026], ["O", "2a", 0, 0.7529, 0.5701], ["O", "4b", 0.1377, 0.7347, 0.1404], ["O", "4b", 0.1482, 0.3656, 0.5344], ["O", "4b", 0.2174, 0.8766, 0.6441]], "relaxed_in": "r²SCAN", "starting_structure": "a calculated one from the Alexandria database"}, "values": {"powder_d_pm_per_V": 0.95, "largest_d_with_pump_and_harmonic_polarised_alike_pm_per_V": 1.87, "light_polarised_for_that_d": "along c", "d_pm_per_V": {"d33": -1.87, "d31": 0.97, "d32": 0.62}, "refractive_indices_for_light_polarised": {"along a": 1.777, "along b": 1.779, "along c": 1.777}, "miller_ratio_pm_per_V": 0.094}, "measured": ["Measured on BaB4O7 (P21/c): refractive index 1.666 (powder, at 589 nm, greatest principal value, grain immersion in white light).", "Measured on BaB4O7 (P21/c): refractive index 1.594 (powder, at 589 nm, least principal value, grain immersion in white light)."], "ground_state": {"method": "r²SCAN", "program": "dft", "energy_above_hull_meV_per_atom": 0, "magnetic_order": "none"}, "run_times": {"this_property": ["r²SCAN DFPT Raman tensors and χ⁽²⁾ with their ground state (24 atoms, 32 k-points, further k-points of its own for the field's response): 31 s on 16 vCPUs (AMD EPYC)."]}}